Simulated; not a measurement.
{"formula": "Tl3CeAc2Se6", "space_group": "C2/m", "property": "band gap", "method": {"name": "HSE06, without phonons or spin–orbit coupling", "program": "dft", "known_error": "We have no test on such magnets, and in our tests on 44 magnetic insulators of 3d metals HSE06 missed the measured gap by 0.7 eV on average."}, "notes": ["The least direct gap is taken within one spin.", "Spin–orbit coupling, which is left out, may narrow this gap.", "In our tests on 202 insulators with thallium, it took 0.15 eV off the gap in the median, and up to 1.0.", "HSE06 with spin–orbit coupling isn't set up here for magnets.", "Coordinates of k are in the reciprocal axes of the conventional cell.", "The remaining notes are on the crystal's structure and ground state.", "r²SCAN leaves the 4f electron of trivalent Ce at the Fermi level, which can make an insulator a metal. A partly filled 4f shell has several states in r²SCAN, and a calculation can end in one that is up to 0.1 eV per atom above the lowest.", "r²SCAN+rVV10 can choose the wrong magnetic order, or give one to a crystal that really has none."], "caution": "The crystal's structure or ground state is in some doubt; see the notes after the results.", "structure": {"cell": {"a": 7.75, "b": 13.415, "c": 8.015, "beta": 108.79}, "sites": [["Tl", "2a", 0, 0, 0], ["Tl", "4g", 0, 0.3325, 0], ["Ce", "2d", 0, 0.5, 0.5], ["Ac", "4h", 0, 0.1666, 0.5], ["Se", "4i", 0.2506, 0, 0.7204], ["Se", "8j", 0.234, 0.3387, 0.7178]], "relaxed_in": "r²SCAN+rVV10", "starting_structure": "a calculated one from the Alexandria database"}, "values": {"band_gap_eV": 2.27, "gap_type": "between opposite spins", "valence_top_at": "zone-boundary point k = (0, 0, 0.5)", "conduction_bottom_at": "zone-boundary point k = (0.5, 0.5, −0.5)", "least_direct_gap_eV": 2.48, "least_direct_gap_at": "zone-boundary point k = (0, 0, 0.5)", "band_gap_with_spin_orbit_eV": null}, "ground_state": {"method": "r²SCAN+rVV10", "program": "dft", "energy_above_hull_meV_per_atom": 23, "band_gap_eV": 1.04, "magnetic_order": "ferromagnetic", "kind_of_order_is_decided_in_this_method": false}, "notes_on_the_results": {"notes": ["The valence top is in the minority spin, and the conduction bottom in the other.", "The remaining notes are on the crystal's structure and ground state.", "The magnetic order is undecided, since the lowest states are too close to rank with confidence. The spins lie 7.7 Å or more apart and hardly couple, so they would be paramagnetic at all but the lowest temperatures."]}, "run_times": {"this_property": ["HSE06 single point with band energies (12 atoms, 18 k-points, bands at 6 k-points, spin-polarised): 7.1 min on 32 vCPUs (Intel Xeon)."]}}